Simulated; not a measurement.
{"formula": "Zr2GeTe", "space_group": "R3m", "property": "orbital make-up of the electronic states", "method": {"name": "r²SCAN, with Löwdin's projections of the states", "program": "our DFT code", "known_error": "In our tests on 61 crystals, our DFT code and VASP agreed within 0.05 eV on a centre and 1 point on a share nine times in ten, but another choice of orbitals often changes a share by 10 to 60% of itself, and typically moves a centre by 0.1 eV, or by 0.3 for an early metal's d and 0.7 for a metal's p."}, "notes": ["Our DFT code projects the states on free atoms' orbitals, made orthogonal by Löwdin's method, and our own script averages over energy, so counts and shares are approximate.", "A shell's centre is the mean energy of the middle 80% of its filled states, over all its element's atoms, and its marks are the means around their 10% and 90% points. Its count includes its share of the bonds, so a formally empty shell has one too.", "Energies are from the Fermi level, and states are counted down to −17 eV. A shell may have gaps between its marks, so its centre is a mean and needn't be a level. Weight in a distant band can pull a mark far out, and the centre too.", "Densities of states are of both spins, and are converged to about 5%, except beside narrow peaks and in dips. Those at the Fermi level are averaged over about 0.1 eV, so beside a steep edge they take in its tail.", "The rest of the states lies in shells that aren't named, such as most elements' outer s, or in no orbital, as between the atoms. Most metals' empty p shells aren't projected on, so their neighbours' counts and shares take in part of that weight.", "These states are calculated without spin–orbit coupling, which would split Te 5p."], "values": {"filled_shells": {"Zr 4d": {"electrons_per_atom": 3.1, "centre_eV": -2.65, "lower_mark_eV": -6.8, "upper_mark_eV": -0.6}, "Ge 4s": {"electrons_per_atom": 1.3, "centre_eV": -9.19, "lower_mark_eV": -9.7, "upper_mark_eV": -7.7}, "Ge 4p": {"electrons_per_atom": 3.0, "centre_eV": -2.93, "lower_mark_eV": -4.8, "upper_mark_eV": -1.9}, "Te 5s": {"electrons_per_atom": 1.7, "centre_eV": -12.62, "lower_mark_eV": -13.2, "upper_mark_eV": -11.1}, "Te 5p": {"electrons_per_atom": 4.4, "centre_eV": -4.32, "lower_mark_eV": -5.8, "upper_mark_eV": -2.5}}, "states_at_the_fermi_level_per_eV_per_atom": 0.1, "mean_states_per_eV_per_atom_in_ranges_from_the_fermi_level": {"−1.5 to 0 eV": 0.35, "−0.3 to 0 eV": 0.11, "0 to 0.3 eV": 0.34, "0 to 1.5 eV": 0.7}, "shares_at_the_fermi_level_percent": {"Zr 4d": 91, "Te 5p": 3, "Ge 4p": 2, "the rest": 4}, "states_at_the_fermi_level_per_eV_per_atom_of_its_element": {"Zr 4d": 0.19, "Ge 4s": 0.0, "Ge 4p": 0.008, "Te 5s": 0.001, "Te 5p": 0.012}}, "structure": {"cell": {"a": 3.899, "c": 20.661}, "sites": [["Zr", "3a", 0, 0, 0], ["Zr", "3a", 0, 0, 0.1923], ["Ge", "3a", 0, 0, 0.5944], ["Te", "3a", 0, 0, 0.7632]], "relaxed_in": "r²SCAN", "starting_structure": "a calculated one from the Alexandria database"}, "ground_state": {"method": "r²SCAN", "program": "our DFT code", "energy_above_hull_meV_per_atom": 24, "magnetic_order": "none"}, "notes_on_the_results": {"notes": ["Within 1.5 eV of the Fermi level the density of states, per eV and atom and averaged over about 0.1 eV, is highest (1.08) at +1.00 eV. Within 1.5 eV of the Fermi level it is lowest (0.075) at −0.10 eV."]}, "run_times": {"this_property": ["Our DFT code, r²SCAN single point with density of states (4 atoms, 11×11×11 k-mesh, 20×20×20 k-mesh for the density of states): 28 s on 16 vCPUs (AMD EPYC)."]}}